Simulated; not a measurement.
{"fragment": "NbCp(CO)4", "formula": "NbC9H5O4", "covered_by": "Nb*, 32 in the cell, or 15.6 a nm²", "abbreviations": {"Cp": "cyclopentadienyl, C5H5"}, "face": "NbSi₂(10-12)", "about": "Part of a network of reactions for the thermal atomic layer deposition of NbSi2 on itself. The slab was cut from the crystal at rev-vdW-DF2's lattice (a = 4.810, c = 6.607 Å), and is 7.6 Å thick, with its lowest 52% of atoms held and Si outermost. In rev-vdW-DF2 it had the lowest surface energy, by only 1 to 3%, of 24 endings of 6 low-index faces that aren't polar, each in its smallest cell, at chemical potentials midway between those of the film's equilibria with its two neighbouring solids. In rev-vdW-DF2's tests of this slab with Cl, CO and an adatom, a finer k-mesh than the energies' moved an energy of adsorption by up to 0.006 eV (0.5%), a wider cell (where the site was the same) by 0.01 eV (1.0%), and more held layers by 0.03 eV (2.5%), where the percentages are of those energies' mean size.", "method": "Plane-wave PAW DFT in our DFT code. rev-vdW-DF2 made the structures and vibrations, from starts that learned potentials proposed, and r²SCAN+rVV10, optB88-vdW and RPBE are single points on those structures. optB88-vdW is close kin to rev-vdW-DF2, so their agreement shows little. RPBE has no dispersion, so it binds large fragments too weakly, to the slab and to each other. A star marks what is adsorbed. Energies are electronic, with no zero-point energy unless they say so. PET-MAD ran with D3 dispersion. The slab is Nb36Si80, with its lowest 60 atoms held, in a cell of 2.05 nm² by 30 Å, with a dipole correction. Its k-mesh is 2×2 shifted for structures and 2×2 shifted for energies, which are extrapolated from a Gaussian smearing of 0.2 eV. Each energy had a search for lower electronic states. rev-vdW-DF2's also tested for a magnet, and the other methods have spin only where it found one. In a bond or a structure the slab's atoms are marked (s) and the layer's (l), and z is from the slab's highest atom under the layer alone. Atoms count as bonded within 1.22 times the sum of their covalent radii plus 0.1 Å, and hollows of different stacking aren't told apart. Wavenumbers are with the slab held still, so by the reduced mass the stretch of a bond to one of its atoms is too low, by up to about half where that atom is much the lighter. The layer is held still too, so the stretch of a heavy atom's bond to one of its light atoms can be several times too low. The layer serves as the surface. Its atoms stay near their places in the lowest arrangement found in which all touch the slab, and none of the slab's moves by over about 1.8 Å. Each energy is taken against that layer alone. Whatever the equation names is added to the whole layer. Whether such a layer would form, or last at a process's temperature, isn't tested here.", "the_layer_alone_in_rev-vdW-DF2": {"copies_by_their_bonds": {"Nb to 1 Si": 8, "Nb to 1 Nb and 2 Si": 5, "Nb to 3 Nb and 4 Si": 4, "Nb to 2 Nb and 5 Si": 4, "Nb to 1 Nb and 3 Si": 3, "Nb to 2 Nb and 3 Si": 2, "Nb to 2 Nb and 4 Si": 2, "Nb to 2 Si": 1, "Nb to 4 Si": 1, "Nb to 1 Nb and 1 Si": 1, "Nb to 1 Nb and 4 Si": 1}, "contacts_of_bonding_length_between_copies": {"Nb–Nb": 93}, "it_rebuilds_the_face": "It moves atoms of the slab by up to about 1.8 Å."}, "known_errors": ["Against 9 binding energies of H, O and small molecules on Ru, Rh and Ir, derived from measurements, the mean absolute error was 0.33 eV (29% of the mean size) in rev-vdW-DF2, 0.49 (43%) in r²SCAN+rVV10, 0.33 (29%) in optB88-vdW and 0.29 (25%) in RPBE. In rev-vdW-DF2, all of them were too strong. RPBE's error is mostly that of NH₃ and two alkanes, which it binds too weakly or not at all. In rev-vdW-DF2, 7 differences between them of over 0.2 eV (0.61 on average) were 25% off, and 100% had the right sign. So rev-vdW-DF2 missed our pass mark (0.2 eV and 25%, with differences under 50% off and 85% right in sign). Trends between faces are barely tested. No measured case had a halogen, a precursor or a large ligand, or was on Mo or a compound.", "In all 26 whole reactions that were checked against tabulated enthalpies (of metal halides, carbonyls and RuO₄), all four methods put the way from the gaseous precursor to the film too far uphill, by a mean 1.6 to 1.9 eV a molecule (47% to 57% of the mean size). Their spread doesn't show this error, and how it's shared among the steps is unknown.", "That check is of clean faces. Among spectators only two values were checked, water's binding among O on Ru and CO's barrier to burning among O on Rh (with 0.44 of a layer, against the measured 0.5), and the mean absolute error was 0.18 eV (20% of the mean size) in rev-vdW-DF2, 0.33 (37%) in r²SCAN+rVV10, 0.18 (21%) in optB88-vdW and 0.27 (30%) in RPBE. These are too few for a pass.", "A lower arrangement may exist. A fragment that is no step's reactant has seldom had such a start.", "Of 161 random states and tops on covered faces, a search twice as long from another seed found one lower by over 0.1 eV for 29 (18%), by 1.12 eV at most, and only a higher one for 25. It found one for 1 of the 2 that had none.", "In 14 random cases with no spin in the narrower cells, VASP's r²SCAN+rVV10 gave the saddles' heights over their two ends within 0.008 eV of this program's on average (1.0% of their mean size), and 0.04 eV at worst."], "search": "The learned potential PET-MAD relaxed 112 starts, and then 96 changes to the lowest. The starts brought the free molecule down onto the layer, and as that could bond its centre to the surface, 72 more were docked. Another learned potential relaxed the lowest again, with more starts. DFT relaxed 2 of the proposed structures.", "reaction": "NbCp(CO)4(g) → NbCp(CO)4*", "its_energy_eV": {"covered": {"rev-vdW-DF2": -9.05, "r²SCAN+rVV10": -9.98, "optB88-vdW": -8.82, "RPBE": -5.83, "range": "4.15 eV, 49% of their mean size (1.16 eV without RPBE)", "signs": "agree"}}, "in_rev-vdW-DF2": {"bonded": "Nb to 3 Nb; C to 4 Nb (×2); O to 2 Nb (×4); C to 2 Nb (×2)", "bonds_to_the_slab_Å": {"Nb1–Nb(l)": [2.8, 3.06, 3.1], "C12–Nb(l)": [2.12, 2.27, 2.49, 2.5], "O13–Nb(l)": [2.15, 2.24], "C14–Nb(l)": [2.19, 2.23, 2.41, 2.75], "O15–Nb(l)": [2.13, 2.17], "C16–Nb(l)": [2.09, 2.29], "O17–Nb(l)": [2.17, 2.23], "C18–Nb(l)": [2.1, 2.26], "O19–Nb(l)": [2.21, 2.23]}, "own_bonds_Å": {"Nb1–C2": 2.4, "Nb1–C4": 2.4, "C2–C4": 1.43, "Nb1–C6": 2.42, "C4–C6": 1.43, "Nb1–C8": 2.44, "C6–C8": 1.42, "Nb1–C10": 2.43, "C2–C10": 1.42, "C8–C10": 1.42, "Nb1–C12": 2.38, "C12–O13": 1.37, "Nb1–C14": 2.21, "C14–O15": 1.4, "Nb1–C16": 2.31, "C16–O17": 1.32, "Nb1–C18": 2.29, "C18–O19": 1.33}, "bader_charge_e": -4.7, "bader_charges_e": {"Nb1": 1.59, "C2": -0.13, "C4": -0.15, "C6": -0.13, "C8": -0.12, "C10": -0.12, "C12": -0.41, "O13": -1.11, "C14": -0.54, "O15": -1.09, "C16": -0.2, "O17": -1.19, "C18": -0.26, "O19": -1.16}, "work_function_eV": {"the_layer_alone": 4.15, "with_it": 4.08}, "wavenumbers_cm-1": "53 71 75 132 143 158 188 209 218 269 309 316 319 320 332 342 350 357 363 370 395 403 410 414 419 448 470 510 558 595 599 790 809 814 824 827 882 900 936 999 1003 1042 1049 1052 1112 1114 1130 1246 1349 1354 1416 1420 3133 3138 3148 3150 3159", "structure_Å": "Nb1 0.00 0.00 3.08; C2 0.22 1.20 5.15; H3 1.03 1.92 5.24; C4 0.29 -0.19 5.45; H5 1.17 -0.72 5.82; C6 -0.98 -0.78 5.15; H7 -1.24 -1.82 5.26; C8 -1.83 0.26 4.68; H9 -2.86 0.13 4.35; C10 -1.10 1.47 4.67; H11 -1.46 2.44 4.33; C12 2.27 0.62 2.75; O13 3.01 1.62 3.31; C14 0.01 1.88 1.92; O15 0.61 3.04 2.42; C16 0.49 -2.25 2.93; O17 -0.16 -3.36 3.24; C18 -1.81 -0.65 1.84; O19 -2.50 -1.74 2.15; Nb(l) 2.22 -1.40 2.10; Nb(l) 1.42 0.65 0.41; Nb(l) -1.47 0.99 0.58; Nb(l) 4.39 0.47 1.97; Nb(l) 2.59 2.78 1.55; Nb(l) 0.01 3.53 0.43; Nb(l) 1.64 -4.07 2.16; Nb(l) -1.28 -4.86 2.14; Nb(l) -3.67 -0.71 0.55; Nb(l) -2.21 -3.03 0.38"}, "notes": ["So that value says nothing of the layer's effect, and isn't given."], "doubts": ["Some of these results are doubtful; see the notes after them."], "notes_on_the_results": {"doubts": ["NbCp(CO)4* moves distant atoms of the slab or the layer by up to 0.56 Å, so its energy may include a change of the face itself.", "On PET-MAD 46 of 112 starts of NbCp(CO)4* broke up, so it may split as it lands. Its state is only the lowest that stayed whole."]}, "run_times": ["a search for a fragment's layers with the learned potential PET-MAD (156 atoms): 7,398 s on 16 vCPUs (AMD EPYC).", "anneals by molecular dynamics, and relaxations with a learned potential, and not DFT (148 atoms): 36 s on one shared H100.", "relaxations with a learned potential, and not DFT, 2 runs (148 to 167 atoms): 2 to 29 s each on one shared H100.", "rev-vdW-DF2 relaxation of a slab in our DFT code, 7 runs (148 to 167 atoms): 356 to 1,340 s each on 16 vCPUs (AMD EPYC).", "rev-vdW-DF2 single point on a slab in our DFT code, with a search for lower electronic states, 4 runs (148 to 167 atoms): 90 to 760 s each on 16 vCPUs (AMD EPYC).", "a search for a fragment's poses with the learned potential PET-MAD (167 atoms): 4,723 s on 16 vCPUs (AMD EPYC).", "r²SCAN+rVV10 single point on a slab in our DFT code, with a search for lower electronic states, 2 runs (148 to 167 atoms): 314 to 506 s each on 16 vCPUs (AMD EPYC).", "optB88-vdW single point on a slab in our DFT code, with a search for lower electronic states, 2 runs (148 to 167 atoms): 79 to 145 s each on 16 vCPUs (AMD EPYC).", "RPBE single point on a slab in our DFT code, with a search for lower electronic states, 2 runs (148 to 167 atoms): 83 to 99 s each on 16 vCPUs (AMD EPYC).", "rev-vdW-DF2 force constants of an adsorbate by finite differences in our DFT code, 4 runs (167 atoms): 1,516 to 2,370 s each on 16 vCPUs (AMD EPYC)."]}